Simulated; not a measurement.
{"formula": "Zr4NiSi", "space_group": "P4/mcc", "property": "plasma frequency and Fermi velocity", "method": {"name": "r²SCAN", "program": "The DFT code and BoltzTraP2 26.3.1", "known_error": "In our tests on 28 metals, its plasma frequencies missed the measured ones by 13% in the median and were mostly too high, most of all in the magnets Fe and FeSn, at 1.7 and 2.6 times the measured."}, "notes": ["BoltzTraP2 interpolated the bands from 804 irreducible k-points. The sums over the Fermi surface are at 300 K, without spin–orbit coupling. The plasma frequency is Drude's, unscreened. All electrons are taken to have one mean free path λ, which isn't calculated. Correlations that make electrons heavier are left out.", "These are the figures of the magnetic order that is given, and can change much with that order."], "caution": "The crystal's structure or ground state is in some doubt; see the notes after the results.", "values": {"plasma_frequency_eV": 2.16, "rms_fermi_velocity_1e5_m_per_s": 2.28, "resistivity_times_mean_free_path_1e-16_ohm_m2": 26.9, "lowest_plasma_frequency_eV": 1.81, "highest_plasma_frequency_eV": 2.72, "resistivity_times_mean_free_path_along_best_axis_1e-16_ohm_m2": 19.4, "resistivity_times_mean_free_path_along_worst_axis_1e-16_ohm_m2": 33.3}, "structure": {"cell": {"a": 6.571, "c": 5.274}, "sites": [["Zr", "8m", 0.1565, 0.3363, 0], ["Ni", "2a", 0, 0, 0.25], ["Si", "2c", 0.5, 0.5, 0.25]], "relaxed_in": "r²SCAN", "starting_structure": "a calculated one from the Alexandria database"}, "ground_state": {"method": "r²SCAN", "program": "dft", "energy_above_hull_meV_per_atom": 40, "magnetic_order": "antiferromagnetic", "kind_of_order_is_decided_in_this_method": false}, "notes_on_the_results": {"notes": ["The plasma frequency is 1.81 eV in the ab plane and 2.72 along c, with a root mean square of 2.16. On their own k-mesh, these sums have 0.65 states per eV and atom at the Fermi level.", "The resistivity times λ is 33.3 × 10⁻¹⁶ Ω m² in the ab plane and 19.4 along c, with a harmonic mean of 26.9.", "The remaining notes are on the crystal's structure and ground state.", "The magnetic order is undecided, since the lowest states are too close to rank with confidence. Only some starts reach its moments, and DFT often gives such a metal moments that the real one lacks, so this one's may not be real."]}, "run_times": {"this_property": ["r²SCAN single point with band energies, 11 runs (24 atoms, 192 k-points, spin-polarised): from 70 s (bands at 130 k-points) to 5.4 min (bands at 320 k-points) on 16 vCPUs, summing to 34 min.", "BoltzTraP2, band interpolation and Boltzmann transport, 5 runs (24 atoms): from 4 s (34 bands, 60 irreducible k-points) to 21 s (34 bands, 804 irreducible k-points) on 4 vCPUs (AMD EPYC), summing to 48 s.", "Together these used 9.1 vCPU-hours."]}}